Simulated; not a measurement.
{"step": "Rh(EtCp)(chd)* + H* → Rh(chd)* + EtCpH*", "abbreviations": {"EtCpH": "1-ethylcyclopentadiene, C7H10", "EtCp": "ethylcyclopentadienyl, C7H9", "chd": "1,3-cyclohexadiene, C6H8"}, "face": "Rh(100)", "about": "Part of a network of reactions for the thermal atomic layer deposition of Rh on itself. The slab was cut from the crystal at rev-vdW-DF2's lattice (a = 3.811 Å), and is 7.6 Å thick, with its lowest 60% of atoms held. In rev-vdW-DF2 its surface energy is 14% above that of the lowest face that was tried, (111). In rev-vdW-DF2's tests of this slab with Cl, CO and an adatom, a finer k-mesh than the energies' moved an energy of adsorption by up to 0.01 eV (0.6%), a wider cell (where the site was the same) by 0.007 eV (0.4%), and more held layers by 0.02 eV (1.1%), where the percentages are of those energies' mean size.", "method": "Plane-wave PAW DFT in our DFT code. rev-vdW-DF2 made the structures and vibrations, from starts that learned potentials proposed, and r²SCAN+rVV10, optB88-vdW and RPBE are single points on those structures. optB88-vdW is close kin to rev-vdW-DF2, so their agreement shows little, and RPBE has no dispersion, so it binds large fragments too weakly. A star marks what is adsorbed. Each fragment is alone in its cell on a clean face, where a film that grows is crowded and rough. Energies are electronic, with no zero-point energy unless they say so. The slab is Rh125, with its lowest 75 atoms held, in a cell of 1.82 nm² by 27.5 Å, with a dipole correction. Its k-mesh is 2×2 shifted for structures and 3×3 shifted for energies, which are extrapolated from a Gaussian smearing of 0.2 eV. Each energy had a search for lower electronic states. rev-vdW-DF2's also tested for a magnet, and the other methods have spin only where it found one. Wavenumbers are with the slab held still, so by the reduced mass the stretch of a bond to one of its atoms is too low, by up to about half where that atom is much the lighter. Reactants and products are each at their lowest found, and apart, from runs that aren't among those timed here. For a metal complex that any cycle doses, a whole silane, H2, O2, O3 and N2O, that is only among the forms in which it lands from the gas. Atoms count as bonded within 1.22 times the sum of their covalent radii plus 0.1 Å, and hollows of different stacking aren't told apart.", "search": "The learned potential PET-MAD began 64 scans, and refined the lowest. Another learned potential climbed from 32 copies of the lowest tops. DFT tried 4 of the lowest paths, and a lower one may exist. Moves between sites and conformers are taken to be faster than the step. One calculator jumped between all these structures, which is the likely cause of any warning on its trajectory's energy.", "known_errors": ["Against 15 barriers of small molecules on Ru, Rh, Ir and NiAl, derived from measurements (three are those of functionals that match molecular beams, one of them RPBE), the mean absolute error was 0.41 eV (46% of the mean size) in rev-vdW-DF2, 0.50 (55%) in r²SCAN+rVV10, 0.35 (39%) in optB88-vdW and 0.16 (18%) in RPBE. On average rev-vdW-DF2 put the 7 from the gas 0.56 eV (77%) too low, the 5 splittings on the surface 0.29 eV (31%) too low and the 3 recombinations 0.28 eV (22%) too high. In rev-vdW-DF2, 29 differences between them of over 0.2 eV (0.87 on average) were 58% off, and 86% had the right sign. So rev-vdW-DF2 missed our pass mark (0.2 eV and 25%, with differences under 50% off and 85% right in sign). RPBE met it. Trends between faces are barely tested. No measured case had a halogen, a precursor or a large ligand, or was on Mo or a silicide.", "In all 26 whole reactions that were checked against tabulated enthalpies (of metal halides, carbonyls and RuO₄), all four methods put the way from the gaseous precursor to the film too far uphill, by a mean 1.6 to 1.9 eV a molecule (47% to 57% of the mean size). Their spread doesn't show this error, and how it's shared among the steps is unknown.", "A random 162 steps were searched again on PET-MAD alone, about three times as hard and from another seed. In rev-vdW-DF2 its top was over 0.1 eV lower (about 14% of a typical barrier) in 24, and that much higher in 11. Only 10 of the lower ones were converged saddles that lead to the products, and those were at most 0.5 eV lower.", "As a test of the program alone, VASP made r²SCAN+rVV10 single points on the same structures for 1099 steps of smaller fragments without spin. Its barriers differed from our DFT code's by a mean 0.004 eV (0.6% of their mean size), and by at most 0.03."], "outcome": "On the lowest proposed path DFT couldn't converge this step's saddle, so the barrier is only an estimate, which may be too high or too low. The top is no stationary point: DFT relaxed it with its reacting coordinates held where PET-MAD's path was highest, and with springs on any other bond within the adsorbate that was about to part. ", "reaction_energy_eV": {"rev-vdW-DF2": -2.09, "r²SCAN+rVV10": -2.25, "optB88-vdW": -2.1, "RPBE": -1.21, "range": "1.04 eV, 54% of their mean size (0.16 eV without RPBE)", "signs": "agree"}, "in_rev-vdW-DF2": {"apart": {"Rh(EtCp)(chd)*": "C to 1 Rh (×5)", "H*": "H to 2 Rh", "Rh(chd)*": "Rh to 4 Rh; C to 1 Rh (×2)", "EtCpH*": "C to 1 Rh (×4)"}, "at_the_top": {"bonds_to_the_slab_Å": {"C9–Rh(s)": [2.17], "C10–Rh(s)": [2.16], "C12–Rh(s)": [2.31], "C14–Rh(s)": [2.35], "C16–Rh(s)": [2.23], "H32–Rh(s)": [1.85]}, "own_bonds_Å": {"C2–C6": 1.52, "C6–C9": 1.53, "C9–C10": 1.5, "Rh1–C12": 2.21, "C10–C12": 1.48, "Rh1–C14": 2.17, "C12–C14": 1.47, "Rh1–C16": 2.47, "C9–C16": 1.49, "C14–C16": 1.47, "Rh1–C18": 2.12, "Rh1–C20": 2.12, "C18–C20": 1.43, "Rh1–C22": 2.11, "C20–C22": 1.44, "C22–C24": 1.51, "C24–C27": 1.54, "Rh1–C30": 2.12, "C18–C30": 1.43, "C27–C30": 1.51}, "bader_charge_e": -0.06, "bader_charges_e": {"Rh1": 0.45, "C2": 0.02, "C6": 0.05, "C9": -0.08, "C10": -0.13, "C12": -0.2, "C14": -0.2, "C16": -0.17, "C18": -0.08, "C20": -0.08, "C22": -0.06, "C24": 0.05, "C27": 0.06, "C30": -0.06}, "work_function_eV": {"clean": 5.37, "with_it": 3.97}, "d_band_centre_of_the_bonded_atoms_when_clean_eV": -1.69, "largest_move_of_a_slab_atom_Å": 0.09, "structure_Å": "Rh1 0.00 0.00 4.11; C2 -3.51 2.09 3.19; H3 -3.66 1.10 3.64; H4 -4.00 2.84 3.83; H5 -4.04 2.09 2.21; C6 -2.03 2.43 3.01; H7 -1.55 2.44 4.00; H8 -1.93 3.45 2.60; C9 -1.23 1.47 2.12; C10 0.26 1.62 2.10; H11 0.72 2.46 2.63; C12 0.88 0.28 2.10; H13 1.94 0.09 2.27; C14 -0.20 -0.72 2.08; H15 -0.09 -1.80 2.20; C16 -1.48 0.00 2.14; H17 -2.40 -0.44 2.54; C18 0.56 0.37 6.12; H19 0.50 1.37 6.54; C20 -0.58 -0.49 6.09; H21 -1.54 -0.18 6.49; C22 -0.40 -1.69 5.31; H23 -1.30 -2.26 5.06; C24 0.89 -2.48 5.38; H25 0.86 -3.14 6.28; H26 0.94 -3.16 4.52; C27 2.12 -1.55 5.41; H28 2.77 -1.75 4.54; H29 2.74 -1.74 6.30; C30 1.70 -0.10 5.38; H31 2.50 0.63 5.19; H32 2.21 3.18 0.70; Rh(s) -1.74 1.93 0.06; Rh(s) 0.94 1.97 0.08; Rh(s) 0.98 -0.78 0.05; Rh(s) -1.78 -0.75 0.07"}}, "notes": ["Rh(EtCp)(chd)* is taken as it lands from the gas, with no full bond from its Rh to the slab. A form with one may be much lower, and may be the one in which it lands on another face.", "Whatever has over nine atoms other than H is in a wider cell than the rest. Each energy is taken against its own cell's clean slab."], "run_times": ["a search for a fragment's poses with the learned potential PET-MAD (156 atoms): 2,866 s on 16 vCPUs (Intel Xeon).", "a search for a step's saddles with the learned potential PET-MAD (157 atoms): 7,538 s on 16 vCPUs (AMD EPYC).", "rev-vdW-DF2 search for a saddle and its ends in our DFT code, with the learned potential PET-MAD choosing the steps (157 atoms): 12,618 s on 16 vCPUs (AMD EPYC).", "rev-vdW-DF2 relaxation of a slab in our DFT code (125 atoms): 209 s on 16 vCPUs (Intel Xeon).", "a run of our DFT code that needed more memory, 2 runs (125 to 157 atoms): 689 to 1,071 s each on 16 vCPUs (Intel Xeon).", "rev-vdW-DF2 single point on a slab in our DFT code, with a search for lower electronic states, 2 runs (125 to 157 atoms): 597 to 957 s each on 32 vCPUs (AMD EPYC, Intel Xeon).", "r²SCAN+rVV10 single point on a slab in our DFT code, with a search for lower electronic states, 2 runs (125 to 157 atoms): 551 to 779 s each on 16 vCPUs (Intel Xeon).", "optB88-vdW single point on a slab in our DFT code, with a search for lower electronic states, 2 runs (125 to 157 atoms): 187 to 224 s each on 16 vCPUs (AMD EPYC).", "RPBE single point on a slab in our DFT code, with a search for lower electronic states, 2 runs (125 to 157 atoms): 101 to 145 s each on 16 vCPUs (AMD EPYC).", "rev-vdW-DF2 single point on a slab in our DFT code, with a search for lower electronic states (125 atoms): 273 s on 16 vCPUs (Intel Xeon).", "searches for saddles and their ends with a learned potential, and not DFT (157 atoms): 10 s on one shared H100.", "rev-vdW-DF2 force constants of an adsorbate by finite differences in our DFT code, 6 runs (157 atoms): 1,326 to 4,749 s each on 16 vCPUs (AMD EPYC, Intel Xeon)."]}